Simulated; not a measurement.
{"material": "amorphous SiO₂/largely crystalline HfO₂ with an oxide layer of 75% V and 25% La", "family": "dipole layers between amorphous silica and largely crystalline hafnia", "design": {"dopant": "La", "codopant": "V", "share": 75}, "added_cations_1e14_per_cm2": {"La": 1.81, "V": 5.44}, "method": "Learned potentials made this structure. NEP89 quenched the two films, and PET-MAD relaxed them, and then, with every mass set to 25 u, melted the middle of the stack at 5000 K, held it at 3200 K for 4.5 ps, cooled it to 1400 K in 9 ps and then to 100 K, and relaxed it. r²SCAN at 500 eV (PAW, Γ point, dipole correction) then relaxed it for up to 12 steps, towards 0.12 eV/Å. Atoms tagged 0 stayed where the potentials put them, and those tagged 2 moved as one body. The undoped stacks' and crystalline oxides' values were calculated beforehand in the DFT code, with the same PAW files. A threshold shift is the vacuum step of a blank, which is the same stack with a layer of HfO₂, less this stack's.", "check_against_measurements": "This method missed its check: for six elements, differences between mean shifts were 0.32 V off, where 0.25 was allowed and predicting no change gives 0.44. That supports a large change's direction, and not its size. The other quantities are unchecked. No measured shift was compared for V.", "limits": "There is no silicon channel, gate metal or fixed charge, and the layer was put at the interface by hand. The potentials have no explicit long-range electrostatics. PET-MAD's energies favour large dipoles more than r²SCAN's do, so it probably exaggerates differences between layers. The slab's free faces can set its gap. The melt's height is fixed by an assumed volume for each oxide, which the added thickness mostly repeats.", "note": "This is one small glass. Its step scatters from glass to glass by 0.6 to 1.2 V, depending on the layer, so only the mean of many is a prediction. A state's shares are as the DFT code divides it among the atoms, and another division would give other shares.", "zero_of_the_shifts": "The blank only adds HfO₂ to HfO₂, which should shift nothing, yet its vacuum step lies 0.26 ± 0.05 V from that of the stack with no layer, for an unknown cause. So the zero of these shifts is unsure by about that much, and those from the blank were mostly more negative than the measured ones.", "threshold_shift_of_all_cells_V": {"mean": -0.343, "standard_error": 0.073, "cells": 127, "mean_from_the_stack_with_no_layer": -0.077}, "r2SCAN": {"vacuum_step_hafnia_less_silica_eV": -1.201, "slab_gap_eV": 2.178, "highest_filled_state_shares": {"O": 0.94, "Si": 0.0, "Hf": 0.05, "V": 0.0, "La": 0.0}, "lowest_empty_state_shares": {"O": 0.26, "Si": 0.0, "Hf": 0.02, "V": 0.71, "La": 0.01}, "threshold_shift_V": -0.443, "largest_force_left_eV_per_angstrom": 0.116, "dopants": {"La": {"effective_coordination_number": 6.1, "oxygen_bond_angstrom": 2.454, "share_of_its_oxygens_on_Si": 0.15, "share_of_its_oxygens_on_Hf": 0.38}, "V": {"effective_coordination_number": 3.83, "oxygen_bond_angstrom": 1.711, "share_of_its_oxygens_on_Si": 0.18, "share_of_its_oxygens_on_Hf": 0.45}}, "Si_O_Si_bridges": 45, "oxygens_on_one_Si": 6, "O_O_bonds": 0}, "structure_from_the_learned_potentials": {"cell_angstrom": [10.5, 10.5, 30.0], "elements": "O O O O O O Si Si Si O O O Si O Si Si Si Si O O O O O Si O O O Si O O Si O O O Si O O O Si O O Si O O O O O Si Si O Si O O O O O Si O O Si O Si O Si Si Si O O Si O O O O Hf Hf O Hf Hf O O Hf O O O Hf O O O O O O O Hf O Hf O O O O O Hf Hf O O O Hf Hf Hf O Hf O Hf O O O Hf O Hf O O O O O Hf O O O O O Hf O O Hf O Hf O O O Hf O O Hf Hf O O O O O V O V V O O O O V V V O O O O O La O O O O La", "tags": "11001100000011010001100001110101101101101100000100001011100001010101011112222112122221212122212121222122211211112112121221211112221211111111221211111111111111111111111111", "positions_angstrom": [[8.471, 4.484, 12.031], [2.218, 6.92, 12.627], [2.245, 6.961, 6.063], [9.739, 0.756, 5.276], [1.095, 0.9, 10.961], [5.812, 10.493, 10.725], [4.377, 3.445, 6.844], [8.325, 4.834, 6.625], [2.793, 5.748, 6.991], [3.972, 4.904, 6.212], [1.731, 2.239, 8.914], [9.006, 8.667, 5.604], [3.234, 8.101, 12.171], [3.906, 7.711, 10.742], [6.05, 4.673, 8.852], [6.844, 0.424, 11.89], [5.438, 9.182, 6.681], [8.047, 7.608, 6.401], [8.058, 1.578, 7.047], [2.968, 2.334, 11.57], [2.87, 5.34, 10.647], [2.16, 9.079, 7.814], [0.265, 2.458, 6.853], [9.608, 6.411, 8.636], [4.755, 3.789, 8.405], [6.913, 3.884, 9.983], [2.579, 4.34, 13.115], [0.932, 9.866, 11.396], [3.973, 8.956, 6.005], [7.475, 1.92, 11.659], [6.451, 1.424, 6.925], [6.021, 3.949, 12.594], [5.432, 6.742, 20.837], [10.213, 9.863, 7.483], [9.393, 5.771, 11.706], [0.417, 5.251, 11.94], [1.187, 9.284, 5.406], [5.435, 5.955, 9.627], [2.713, 2.716, 13.147], [9.506, 5.06, 7.737], [9.272, 6.096, 10.142], [8.91, 8.786, 12.788], [5.422, 9.258, 8.324], [1.712, 4.614, 7.463], [3.032, 2.526, 6.731], [6.487, 8.022, 6.274], [5.645, 2.652, 6.213], [3.875, 6.363, 9.824], [9.346, 2.083, 6.187], [3.34, 6.514, 8.304], [2.411, 8.58, 6.278], [6.914, 4.845, 7.471], [2.034, 6.881, 20.848], [8.411, 7.38, 8.01], [0.514, 9.19, 9.999], [10.374, 9.456, 12.522], [2.407, 1.54, 10.23], [0.404, 7.352, 8.407], [8.251, 6.157, 5.688], [1.647, 2.975, 7.485], [6.047, 0.08, 6.121], [2.013, 5.433, 12.045], [5.942, 1.275, 8.458], [7.187, 3.556, 11.562], [10.173, 9.781, 5.862], [5.14, 0.115, 9.273], [8.738, 3.546, 5.703], [3.59, 0.586, 9.603], [0.667, 8.96, 8.427], [4.082, 2.418, 14.024], [6.052, 0.446, 13.324], [1.575, 2.06, 14.131], [10.43, 7.703, 16.342], [2.07, 4.404, 23.191], [9.067, 4.398, 23.197], [0.318, 0.263, 22.9], [0.324, 6.988, 24.293], [9.214, 5.416, 19.347], [5.521, 9.266, 21.091], [7.321, 5.513, 22.913], [7.223, 7.781, 20.659], [7.321, 0.264, 22.907], [5.573, 5.844, 24.724], [0.303, 2.985, 22.709], [3.82, 1.735, 24.292], [6.763, 6.421, 14.814], [2.068, 0.595, 24.71], [2.042, 1.625, 20.792], [5.567, 3.032, 24.677], [2.045, 9.469, 20.993], [2.078, 8.288, 24.656], [3.837, 8.237, 22.704], [0.314, 1.736, 24.292], [3.676, 9.336, 18.925], [3.828, 6.99, 24.292], [8.491, 0.084, 17.425], [9.074, 8.285, 24.67], [10.181, 2.63, 16.362], [2.074, 5.848, 24.716], [2.062, 3.034, 24.659], [5.574, 9.65, 23.188], [0.366, 8.068, 20.565], [9.07, 0.59, 24.717], [3.823, 0.264, 22.898], [5.578, 8.286, 24.667], [7.472, 2.876, 20.581], [9.14, 9.265, 16.134], [5.573, 4.399, 23.2], [3.678, 4.162, 19.035], [3.687, 2.829, 20.547], [2.108, 4.141, 21.074], [5.305, 5.472, 19.237], [5.565, 0.59, 24.715], [9.148, 6.907, 20.808], [8.178, 3.449, 18.679], [7.317, 1.736, 24.299], [7.546, 3.527, 15.883], [9.069, 9.649, 23.19], [9.207, 5.184, 17.146], [9.076, 5.842, 24.721], [3.828, 2.985, 22.711], [5.61, 3.855, 20.795], [3.825, 5.512, 22.908], [2.162, 0.223, 19.249], [9.049, 4.203, 21.042], [6.924, 1.23, 19.622], [7.377, 9.072, 19.209], [9.061, 3.033, 24.675], [7.316, 2.983, 22.714], [2.072, 9.654, 23.184], [9.282, 9.446, 20.989], [0.32, 5.51, 22.907], [3.833, 8.133, 20.565], [5.818, 5.682, 17.203], [8.728, 0.191, 19.472], [9.022, 1.657, 20.963], [0.407, 4.085, 19.18], [0.291, 6.689, 18.976], [2.041, 5.45, 19.39], [3.759, 6.697, 19.03], [0.318, 8.235, 22.707], [7.326, 6.99, 24.299], [0.294, 2.623, 20.58], [7.327, 8.234, 22.709], [2.399, 9.453, 11.947], [0.178, 0.99, 19.227], [0.139, 0.057, 15.509], [9.001, 7.173, 12.462], [6.49, 7.023, 16.319], [3.819, 10.255, 14.947], [8.778, 3.598, 16.979], [0.919, 1.512, 15.773], [2.473, 8.354, 16.136], [1.904, 6.07, 17.309], [8.479, 9.026, 14.319], [7.853, 7.795, 16.896], [4.915, 0.897, 14.599], [3.892, 7.995, 15.195], [1.28, 7.621, 17.319], [3.94, 6.373, 15.199], [5.293, 8.394, 16.248], [5.675, 1.286, 16.022], [4.226, 8.264, 13.433], [7.899, 9.686, 11.89], [5.587, 4.349, 14.704], [1.961, 1.215, 17.025], [3.953, 1.371, 19.214], [7.286, 6.037, 19.362], [1.001, 8.959, 18.604], [5.586, 10.423, 18.204]]}, "structure_after_r2SCAN": {"cell_angstrom": [10.5, 10.5, 30.0], "elements": "O O O O O O Si Si Si O O O Si O Si Si Si Si O O O O O Si O O O Si O O Si O O O Si O O O Si O O Si O O O O O Si Si O Si O O O O O Si O O Si O Si O Si Si Si O O Si O O O O Hf Hf O Hf Hf O O Hf O O O Hf O O O O O O O Hf O Hf O O O O O Hf Hf O O O Hf Hf Hf O Hf O Hf O O O Hf O Hf O O O O O Hf O O O O O Hf O O Hf O Hf O O O Hf O O Hf Hf O O O O O V O V V O O O O V V V O O O O O La O O O O La", "tags": "11001100000011010001100001110101101101101100000100001011100001010101011112222112122221212122212121222122211211112112121221211112221211111111221211111111111111111111111111", "positions_angstrom": [[8.672, 4.406, 11.947], [2.519, 6.947, 12.703], [2.245, 6.961, 6.063], [9.739, 0.756, 5.276], [1.234, 0.944, 11.012], [5.859, 10.508, 10.706], [4.377, 3.445, 6.844], [8.325, 4.834, 6.625], [2.793, 5.748, 6.991], [3.972, 4.904, 6.212], [1.731, 2.239, 8.914], [9.006, 8.667, 5.604], [3.418, 8.167, 12.12], [3.974, 7.784, 10.646], [6.05, 4.673, 8.852], [7.076, 0.414, 11.688], [5.438, 9.182, 6.681], [8.047, 7.608, 6.401], [8.058, 1.578, 7.047], [3.191, 2.43, 11.358], [2.945, 5.4, 10.649], [2.16, 9.079, 7.814], [0.265, 2.458, 6.853], [9.608, 6.411, 8.636], [4.755, 3.789, 8.405], [7.014, 3.908, 9.904], [2.782, 4.335, 13.069], [1.057, 9.897, 11.385], [3.973, 8.956, 6.005], [7.737, 1.871, 11.38], [6.451, 1.424, 6.925], [6.226, 3.794, 12.475], [5.987, 6.714, 20.313], [10.213, 9.863, 7.483], [9.54, 5.745, 11.696], [0.584, 5.353, 12.005], [1.187, 9.284, 5.406], [5.47, 5.963, 9.62], [2.997, 2.73, 12.942], [9.506, 5.06, 7.737], [9.381, 6.061, 10.139], [9.02, 8.772, 12.621], [5.422, 9.258, 8.324], [1.712, 4.614, 7.463], [3.032, 2.526, 6.731], [6.487, 8.022, 6.274], [5.645, 2.652, 6.213], [3.922, 6.404, 9.797], [9.346, 2.083, 6.187], [3.34, 6.514, 8.304], [2.411, 8.58, 6.278], [6.914, 4.845, 7.471], [2.57, 6.828, 20.254], [8.411, 7.38, 8.01], [0.592, 9.253, 9.988], [10.496, 9.438, 12.484], [2.49, 1.549, 10.168], [0.404, 7.352, 8.407], [8.251, 6.157, 5.688], [1.647, 2.975, 7.485], [6.047, 0.08, 6.121], [2.184, 5.493, 12.09], [5.942, 1.275, 8.458], [7.393, 3.496, 11.432], [10.173, 9.781, 5.862], [5.163, 0.102, 9.261], [8.738, 3.546, 5.703], [3.607, 0.534, 9.544], [0.667, 8.96, 8.427], [4.338, 2.345, 13.804], [6.472, 0.495, 13.206], [1.857, 1.942, 13.787], [11.05, 7.631, 15.656], [2.627, 4.362, 22.614], [9.624, 4.356, 22.62], [0.875, 0.221, 22.322], [0.88, 6.946, 23.716], [9.761, 5.38, 18.777], [6.062, 9.246, 20.497], [7.878, 5.471, 22.335], [7.788, 7.741, 20.1], [7.878, 0.222, 22.329], [6.13, 5.802, 24.146], [0.86, 2.942, 22.131], [4.376, 1.693, 23.715], [7.315, 6.285, 14.42], [2.625, 0.553, 24.132], [2.58, 1.584, 20.21], [6.124, 2.99, 24.1], [2.583, 9.418, 20.425], [2.635, 8.246, 24.078], [4.394, 8.195, 22.127], [0.872, 1.694, 23.714], [4.18, 9.279, 18.365], [4.385, 6.948, 23.715], [8.96, 0.051, 16.912], [9.631, 8.243, 24.092], [10.659, 2.492, 15.989], [2.631, 5.806, 24.138], [2.619, 2.992, 24.081], [6.131, 9.607, 22.611], [0.924, 8.036, 19.988], [9.627, 0.548, 24.14], [4.38, 0.222, 22.32], [6.135, 8.244, 24.09], [8.014, 2.838, 20.03], [9.618, 9.166, 15.741], [6.13, 4.357, 22.623], [4.242, 4.09, 18.457], [4.232, 2.769, 19.982], [2.671, 4.093, 20.494], [5.862, 5.409, 18.762], [6.122, 0.547, 24.138], [9.724, 6.864, 20.222], [8.66, 3.446, 18.113], [7.874, 1.694, 23.722], [8.144, 3.559, 15.283], [9.626, 9.607, 22.613], [9.823, 5.135, 16.601], [9.633, 5.8, 24.144], [4.384, 2.943, 22.134], [6.151, 3.821, 20.263], [4.382, 5.47, 22.33], [2.688, 0.182, 18.672], [9.6, 4.157, 20.463], [7.463, 1.202, 19.085], [7.916, 9.023, 18.648], [9.618, 2.991, 24.098], [7.872, 2.94, 22.137], [2.629, 9.611, 22.607], [9.805, 9.39, 20.436], [0.877, 5.468, 22.329], [4.379, 8.089, 19.996], [6.414, 5.516, 16.746], [9.254, 0.16, 18.95], [9.559, 1.625, 20.42], [0.952, 4.044, 18.622], [0.852, 6.647, 18.38], [2.606, 5.384, 18.807], [4.327, 6.63, 18.473], [0.874, 8.193, 22.13], [7.883, 6.947, 23.722], [0.833, 2.581, 20.02], [7.884, 8.192, 22.132], [2.511, 9.473, 11.941], [0.69, 0.953, 18.682], [0.654, -0.113, 15.144], [9.111, 7.16, 12.39], [7.178, 6.876, 15.936], [4.674, 10.253, 15.204], [9.3, 3.574, 16.442], [1.358, 1.373, 15.417], [3.086, 8.352, 15.832], [2.421, 5.974, 16.723], [8.546, 9.077, 14.132], [8.61, 7.536, 16.53], [5.389, 1.021, 14.462], [4.505, 8.001, 14.965], [1.745, 7.513, 16.791], [4.505, 6.38, 14.854], [6.004, 8.235, 15.981], [6.179, 1.809, 15.684], [4.555, 8.471, 13.23], [8.082, 9.639, 11.615], [5.914, 4.261, 14.603], [2.503, 1.139, 16.6], [4.495, 1.314, 18.661], [7.835, 6.002, 18.844], [1.429, 8.932, 18.035], [6.103, 10.381, 17.672]]}, "run_times": ["melt and quench of 2 cells with the learned potential PET-MAD, 64 runs (170 atoms): 3,049 to 9,246 s each on 4 vCPUs (AMD EPYC).", "r²SCAN relaxation, 128 runs (170 atoms): 120 to 1,245 s each on 16 vCPUs (AMD EPYC, Intel Xeon).", "HSE06 single point, 4 runs (170 atoms): 857 to 1,393 s each on 16 vCPUs (AMD EPYC, Intel Xeon)."]}